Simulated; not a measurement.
{"formula": "Tl2CuCdBr6", "space_group": "I4/m", "property": "band gap", "method": {"name": "HSE06, without phonons or spin–orbit coupling, but for the values that name the coupling", "program": "dft", "known_error": "In our tests on 44 magnetic insulators of 3d metals, HSE06 missed the measured gap, mostly an edge of absorption, by 0.7 eV on average, and was usually too wide."}, "notes": ["Whether the gap is direct is judged in the zone of the magnetic cell, which is twice as large as the crystal's primitive cell and folds its bands.", "That is with the moments along c, and is only an estimate, since a magnet's band edges may be other states in the two methods.", "The remaining notes are on the crystal's structure and ground state.", "r²SCAN binds monovalent Cu in halides too weakly against divalent Cu and the metal, by 0.3 to 0.5 eV for each Cu atom in our tests against measurement. So it makes the real CuCl, CuBr and CuI unstable, and halides with less Cu too stable.", "r²SCAN+rVV10 can choose the wrong magnetic order, or give one to a crystal that really has none."], "values": {"band_gap_eV": 1.73, "gap_type": "indirect", "least_direct_gap_eV": 1.78, "band_gap_with_spin_orbit_eV": 1.71, "sizes_of_the_largest_moments_within_atomic_spheres_μB": {"Cu": 0.56}}, "structure": {"cell": {"a": 7.134, "c": 11.377}, "sites": [["Tl", "4d", 0, 0.5, 0.25], ["Cu", "2a", 0, 0, 0], ["Cd", "2b", 0, 0, 0.5], ["Br", "4e", 0, 0, 0.2649], ["Br", "8h", 0.1657, 0.297, 0]], "relaxed_in": "r²SCAN+rVV10", "starting_structure": "a calculated one from the Alexandria database"}, "ground_state": {"method": "r²SCAN+rVV10", "program": "dft", "energy_above_hull_meV_per_atom": 47, "band_gap_eV": 0.64, "band_gap_with_spin_orbit_eV": 0.62, "magnetic_order": "antiferromagnetic"}, "notes_on_the_results": {"notes": ["The gap with spin–orbit coupling is HSE06's, less the 0.02 eV that the coupling takes from the gap in r²SCAN+rVV10 on this structure.", "The remaining notes are on the crystal's structure and ground state.", "The crystal's relaxation began in space group P-1 with 10 atoms in the primitive cell, and ended within 0.03 Å of the higher symmetry of space group I4/m."]}, "run_times": {"this_property": ["HSE06 single point with band energies (20 atoms, 18 k-points, bands at 9 k-points, spin-polarised): 35 s on 32 vCPUs (AMD EPYC)."]}}